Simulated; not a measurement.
{"title": "Si₃H₈(g) → Si₃H₇* + H*, at an adatom and the nearest rest atom (bare Ge and bare Ge) on Ge(111)-2×2 with adatoms", "sort": "dissociative adsorption", "process": "epitaxy on Ge from the vapour, or its doping, pretreatment or contamination", "equation": "Si₃H₈(g) → Si₃H₇* + H*", "surface": "Ge(111)-2×2 with adatoms: one adatom over a second-layer atom (the T4 site) and one rest atom in each 2×2 unit, as a model of the clean face's larger reconstruction. It is clean. The site is an adatom and the nearest rest atom (Ge and Ge), which are bare. In the equation, * marks a group on the surface.", "molecules": ["trisilane"], "series": [{"series": "dissociative adsorption, as the reaction changes (crystal: Ge; face: (111)-2×2 with adatoms; cover of the other sites: none; at an adatom and the nearest rest atom (bare Ge and bare Ge))", "what_changes": "the reaction", "here": "Si₃H₈(g) → Si₃H₇* + H*"}, {"series": "dissociative adsorption, as the crystal changes (reaction: Si₃H₈(g) → Si₃H₇* + H*; face: (111)-2×2 with adatoms; cover of the other sites: none; site: an adatom and the nearest rest atom)", "what_changes": "the crystal", "here": "Ge, at an adatom and the nearest rest atom (bare Ge and bare Ge)"}, {"series": "dissociative adsorption, as the face changes (reaction: Si₃H₈(g) → Si₃H₇* + H*; crystal: Ge; cover of the other sites: none)", "what_changes": "the face", "here": "(111)-2×2 with adatoms, at an adatom and the nearest rest atom (bare Ge and bare Ge)"}], "method": {"slab": "The slab has 8 atomic layers, and was built at the bulk's r²SCAN+rVV10 lattice constants. Its lowest two layers are held, as is the underside's ending of H. The top's reconstruction and cover were chosen, and weren't tested against others. For this record DFT relaxed all but the 36 held atoms of the slab's 111 (Ge₉₉H₁₂), in a periodic cell of 13.86 by 13.86 Å at 60° (1.66 nm²) that is 32.5 Å high.", "dft": "Plane-wave PAW DFT in our DFT code, with a cutoff of 510 eV (around which the plane waves fade out), a 2×2 mesh of k-points shifted from Γ by 0.5 and 0.5 of a step, Gaussian smearing of 0.02 eV and a dipole correction. Each gas is one molecule in a box, at the same cutoff. Structures were converged on r²SCAN+rVV10's own forces, to 0.03 eV/Å unless a doubt says otherwise, by our optimiser, in which a learned potential only chooses the next point. Each energy is then a single point with a search for lower electronic states, magnetic ones included. The values in HSE06-D3(BJ), rev-vdW-DF2 and RPBE are such single points on r²SCAN+rVV10's structures, and not those methods' own minima or saddles. RPBE has no dispersion term, so can put a state that dispersion binds, as it does a large adsorbed molecule, far too high.", "search": "Paths were searched with the potential PET-MAD (PET-MAD-S 1.6, learned from r²SCAN without spin), with D3(BJ) added. From 4 choices of reacting atoms it relaxed 112 poses with the bonds half made, tried to climb from 21 of them to saddles, and drove the bonds from 10 other starts, and found 14 paths, repeats included. The choices were of these sorts: Si₃H₇ goes to the Ge adatom and H to the Ge rest atom; Si₃H₇ goes to the Ge rest atom and H to the Ge adatom. 6 of the lowest paths were then tried in DFT. The record gives one that runs downhill from the gas if there is one, and otherwise the lowest, preferring those without side reactions. Each saddle has a negative curvature in DFT, and was followed down on both sides. A lower path, or another reaction altogether, may exist. Any barrier between the gas and the path's start wasn't searched for in DFT.", "zero_point_terms": "They are harmonic, from the vibrations of 18 atoms at and around the reacting bonds, with all the others held. Each is for r²SCAN+rVV10's own states, and needn't suit a method whose value is between others. None is given for a value whose free molecule isn't wholly among those atoms.", "warnings": "The optimiser's points go through the program's interface for dynamics, which can warn of a trajectory's energy whenever the search jumps to an unrelated structure. A real change of electronic state at a given structure shows against its single point, and is then listed as a doubt."}, "known_errors": ["This sort of step missed our check against measurements. Against 3 measured activation energies of hydrides' and HCl's sticking on Si(001) and Ge(001), with zero-point terms added and the lowest of our mechanisms for each, r²SCAN+rVV10 was off by 0.33 eV on average (98% of their mean size), and too low in each. On the same structures the error was 0.26 eV (77%) in HSE06-D3(BJ), 0.21 eV (62%) in rev-vdW-DF2, 0.19 eV (57%) in RPBE. An apparent activation energy of sticking is only a rough measure of the saddle's energy from the gas.", "In 94 random steps of this kind, a second search with two to four times the tries found a path more than 0.1 eV lower, or one with no barrier, in 6, where barriers averaged 1.0 eV. Six slower ones hadn't ended, and neither search can find a mechanism that wasn't among its routes.", "On our structures, mostly of non-metals, VASP's single points repeated 133 of r²SCAN+rVV10's barriers to 0.008 eV on average (1% of their mean size), and 159 reaction energies to 0.012 eV (1%). A finer k-mesh moved such values by under 0.01 eV on average (under 1%), and by 0.17 eV at most.", "Energies are electronic ones, extrapolated to no smearing, with no zero-point, thermal or entropy terms and no spin–orbit coupling. They hold for this slab and coverage, and the slab's size wasn't varied for this case."], "reacting_bonds": {"site_and_mechanism": "Si₃H₇ goes to the Ge rest atom and H to the Ge adatom", "bonds_to_form": ["Si113–Ge3", "H114–Ge110"], "bonds_to_break": ["Si113–H114"], "bonds_free_to_break_or_stay": ["Ge110–Ge4"]}, "outcome": "One saddle was found on the path.", "values": [{"quantity": "barrier", "definition": "The energy of the saddle less that of intermediate 1.", "eV": {"r²SCAN+rVV10": 0.59, "HSE06-D3(BJ)": 0.56, "rev-vdW-DF2": 0.7, "RPBE": 0.97}, "agreement": "The slab's 3 methods with dispersion span 0.14 eV, or 24% of r²SCAN+rVV10's value.", "zero_point_term_to_add_eV": {"r²SCAN+rVV10": -0.05}}, {"quantity": "saddle's energy from the gas", "definition": "The energy of the saddle less that of the reactants apart. It's negative where the saddle lies below the gas's level.", "eV": {"r²SCAN+rVV10": 0.13, "HSE06-D3(BJ)": -0.15, "rev-vdW-DF2": 0.24, "RPBE": 1.24}, "agreement": "The slab's 3 methods with dispersion disagree on the sign, and span 0.39 eV, or 300% of r²SCAN+rVV10's value. RPBE, without dispersion, has the same sign as r²SCAN+rVV10."}, {"quantity": "reverse barrier", "definition": "The energy of the saddle less that of the path's end.", "eV": {"r²SCAN+rVV10": 1.35, "HSE06-D3(BJ)": 1.43, "rev-vdW-DF2": 1.12, "RPBE": 1.32}, "agreement": "The slab's 3 methods with dispersion span 0.31 eV, or 23% of r²SCAN+rVV10's value.", "zero_point_term_to_add_eV": {"r²SCAN+rVV10": -0.05}}, {"quantity": "largest rise", "definition": "Each method's own largest rise from one state to a later one, between the reactants and the products, among the states that it calculated. In r²SCAN+rVV10 it's from intermediate 1 to the saddle.", "eV": {"r²SCAN+rVV10": 0.59, "HSE06-D3(BJ)": 0.56, "rev-vdW-DF2": 0.7, "RPBE": 1.24}, "agreement": "The slab's 3 methods with dispersion span 0.14 eV, or 24% of r²SCAN+rVV10's value.", "zero_point_term_to_add_eV": {"r²SCAN+rVV10": -0.05}}, {"quantity": "adsorption energy", "definition": "The energy of intermediate 1 less that of the reactants apart. It's negative where the gas binds, before it reacts. Only places near the reacting sites were searched.", "eV": {"r²SCAN+rVV10": -0.46, "HSE06-D3(BJ)": -0.71, "rev-vdW-DF2": -0.46, "RPBE": 0.28}, "agreement": "The slab's 3 methods with dispersion agree on the sign, and span 0.25 eV, or 54% of r²SCAN+rVV10's value. RPBE, without dispersion, has the opposite sign to r²SCAN+rVV10."}, {"quantity": "reaction energy", "definition": "The energy of the path's end less that of the reactants apart. It's negative where the step releases energy. The product is the minimum in which this path ends, and may not be the lowest.", "eV": {"r²SCAN+rVV10": -1.21, "HSE06-D3(BJ)": -1.58, "rev-vdW-DF2": -0.88, "RPBE": -0.08}, "agreement": "The slab's 3 methods with dispersion agree on the sign, and span 0.70 eV, or 58% of r²SCAN+rVV10's value. RPBE, without dispersion, has the same sign as r²SCAN+rVV10."}], "rate_constants": {"about": "log₁₀ of rates in s⁻¹ over one saddle at one site, by harmonic transition-state theory. Each takes its method's energies, and r²SCAN+rVV10's quantum vibrations of the atoms that the zero-point terms cover, with those under 50 cm⁻¹ raised to that. The spread is that of the methods with dispersion. It isn't the whole error, since tunnelling, other paths, anharmonic motion and the other atoms' entropy are left out. None is given where a barrier is too low for the theory, or from a molecule that the method binds by under 3kT. They haven't been checked against measurements, and aren't rates of growth or etching.", "tables": [{"of": "From intermediate 1 over the saddle. The molecule can desorb instead, so this doesn't rank gases by how readily they react.", "rates": [{"celsius": 300, "log10_per_second": {"r²SCAN+rVV10": 6.1, "HSE06-D3(BJ)": 6.3, "rev-vdW-DF2": 5.1, "RPBE": null}, "spread_in_decades": 1.2}, {"celsius": 400, "log10_per_second": {"r²SCAN+rVV10": 6.7, "HSE06-D3(BJ)": 7.0, "rev-vdW-DF2": 5.9, "RPBE": null}, "spread_in_decades": 1.1}, {"celsius": 500, "log10_per_second": {"r²SCAN+rVV10": 7.2, "HSE06-D3(BJ)": 7.5, "rev-vdW-DF2": 6.5, "RPBE": null}, "spread_in_decades": 1.0}]}, {"of": "Backwards from the path's end over the saddle.", "rates": [{"celsius": 300, "log10_per_second": {"r²SCAN+rVV10": 1.2, "HSE06-D3(BJ)": 0.5, "rev-vdW-DF2": 3.1, "RPBE": 1.4}, "spread_in_decades": 2.6}, {"celsius": 400, "log10_per_second": {"r²SCAN+rVV10": 2.9, "HSE06-D3(BJ)": 2.3, "rev-vdW-DF2": 4.5, "RPBE": 3.1}, "spread_in_decades": 2.2}, {"celsius": 500, "log10_per_second": {"r²SCAN+rVV10": 4.1, "HSE06-D3(BJ)": 3.6, "rev-vdW-DF2": 5.6, "RPBE": 4.3}, "spread_in_decades": 2.0}]}]}, "notes": ["Where two minima follow each other on the path, the saddle between them wasn't located. They can differ in conformation or in bonding.", "A separate search over sites and conformers found no product of this equation alone that lies more than 0.05 eV below this path's.", "HSE06-D3(BJ)'s values are less sure, since the program warned of the saddle (dispersion reference change)."], "states": {"about": "All of these are r²SCAN+rVV10's, unless a key names another method. An atom's number is its place in the cell, and a bonded neighbour is any atom within about 1.3 times the sum of the covalent radii, which at a saddle can be a mere contact. Energies count from the surface before the step, with any arriving gas far away. An imaginary wavenumber is from DFT's curvature along a direction that the optimiser's model gave, so its size is a lower limit. Stiff vibrations are the harmonic ones above 1300 cm⁻¹, of the atoms around the reacting bonds alone. Bader's charges are left out where their basins were doubtful, and on a slab with covalent bonds between like atoms, where their signs can mislead. Löwdin's are on another scale, and are too positive by the electrons that their orbitals miss, as their mean shows. A slab's gap and edges are those of the whole thin slab at its k-points, surface states and underside included, so they aren't the material's own. Those points omit Γ, so they can overstate even the slab's gap, and serve only to compare states. Where a molecule has no bound empty level, its LUMO is a state of its box. The dipole is the whole cell's, and is positive where its positive end is on top.", "in_order": [{"state": "the surface before the step", "is": "a minimum", "lengths_Å": {"Ge110–Ge4": 2.63}, "bonded_neighbours_Å": {"Ge3": "Ge14 2.48, Ge17 2.48, Ge15 2.48", "Ge4": "Ge16 2.49, Ge13 2.50, Ge18 2.50, Ge110 2.63", "Ge110": "Ge16 2.59, Ge2 2.62, Ge4 2.63, Ge6 2.63"}, "loewdin_charges_e": {"Ge3": -0.09, "Ge4": 0.03, "Ge110": 0.11, "mean of all atoms": 0.03}, "gap_eV": {"r²SCAN+rVV10": 0.6, "HSE06-D3(BJ)": 0.87}, "band_edges_from_the_vacuum_eV": {"r²SCAN+rVV10": {"highest_filled": -4.81, "lowest_empty": -4.21}, "HSE06-D3(BJ)": {"highest_filled": -4.88, "lowest_empty": -4.0}}, "dipole_e_Å": -0.27}, {"state": "the arriving gas", "is": "a molecule of Si₃H₈", "lengths_Å": {"Si113–H114": 1.48}, "stiff_vibrations_per_cm": [2192, 2199, 2211, 2219, 2220], "bonded_neighbours_Å": {"Si113": "H114 1.48, H116 1.49, H115 1.49, Si112 2.34", "H114": "Si113 1.48"}, "loewdin_charges_e": {"Si113": 0.4, "H114": -0.06, "mean of all atoms": 0.05}, "homo_lumo_gap_eV": {"r²SCAN+rVV10": 6.35, "HSE06-D3(BJ)": 6.88}}, {"state": "the path's start", "is": "a minimum", "energy_eV": -0.45, "lengths_Å": {"Si113–Ge3": 3.57, "H114–Ge110": 5.9, "Si113–H114": 1.49, "Ge110–Ge4": 2.63}}, {"state": "intermediate 1", "is": "a minimum", "energy_eV": -0.46, "lengths_Å": {"Si113–Ge3": 3.97, "H114–Ge110": 4.77, "Si113–H114": 1.49, "Ge110–Ge4": 2.63}, "stiff_vibrations_per_cm": [2179, 2185, 2192, 2202, 2217], "bonded_neighbours_Å": {"Ge3": "Ge15 2.48, Ge17 2.48, Ge14 2.48", "Ge4": "Ge16 2.50, Ge13 2.50, Ge18 2.50, Ge110 2.63", "Ge110": "Ge16 2.59, Ge2 2.62, Ge4 2.63, Ge6 2.63", "Si113": "H115 1.48, H116 1.49, H114 1.49, Si112 2.34", "H114": "Si113 1.49"}, "loewdin_charges_e": {"Ge3": -0.11, "Ge4": 0.03, "Ge110": 0.11, "Si113": 0.4, "H114": -0.07, "mean of all atoms": 0.03}, "gap_eV": {"r²SCAN+rVV10": 0.59, "HSE06-D3(BJ)": 0.86}, "dipole_e_Å": -0.24}, {"state": "the saddle", "is": "a saddle", "energy_eV": 0.13, "lengths_Å": {"Si113–Ge3": 2.6, "H114–Ge110": 1.91, "Si113–H114": 1.73, "Ge110–Ge4": 2.81}, "angles_deg": {"H114–Si113–Ge3": 145, "Si113–H114–Ge110": 112, "Ge4–Ge110–H114": 163}, "imaginary_wavenumber_per_cm": 107, "stiff_vibrations_per_cm": [1947, 2181, 2189, 2193], "bonded_neighbours_Å": {"Ge3": "Ge15 2.45, Ge14 2.46, Ge17 2.46, Si113 2.60", "Ge4": "Ge16 2.49, Ge13 2.51, Ge18 2.51, Ge110 2.81", "Ge110": "H114 1.91, Ge6 2.65, Ge2 2.66, Ge16 2.79, Ge4 2.81", "Si113": "H115 1.49, H116 1.51, H114 1.73, Si112 2.34, Ge3 2.60", "H114": "Si113 1.73, Ge110 1.91"}, "loewdin_charges_e": {"Ge3": -0.06, "Ge4": -0.04, "Ge110": 0.19, "Si113": 0.37, "H114": -0.1, "mean of all atoms": 0.03}, "gap_eV": {"r²SCAN+rVV10": 0.55, "HSE06-D3(BJ)": 0.82}, "dipole_e_Å": -0.1}, {"state": "the path's end", "is": "a minimum", "energy_eV": -1.21, "lengths_Å": {"Si113–Ge3": 2.39, "H114–Ge110": 1.55, "Si113–H114": 4.5, "Ge110–Ge4": 2.59}, "stiff_vibrations_per_cm": [1956, 2163, 2168, 2175, 2179], "bonded_neighbours_Å": {"Ge3": "Si113 2.39, Ge14 2.43, Ge15 2.43, Ge17 2.44", "Ge4": "Ge16 2.47, Ge13 2.52, Ge18 2.52, Ge110 2.59", "Ge110": "H114 1.55, Ge6 2.58, Ge2 2.58, Ge4 2.59, Ge16 2.90", "Si113": "H116 1.49, H115 1.49, Si112 2.35, Ge3 2.39", "H114": "Ge110 1.55"}, "loewdin_charges_e": {"Ge3": -0.02, "Ge4": 0.0, "Ge110": 0.15, "Si113": 0.28, "H114": -0.03, "mean of all atoms": 0.03}, "gap_eV": {"r²SCAN+rVV10": 0.52, "HSE06-D3(BJ)": 0.79}, "dipole_e_Å": -0.15}]}, "structures": {"about": "Positions in Å of the reacting groups and the atoms that hold them, with the vacuum along +z. The slab is periodic in its plane, so two bonded atoms may be printed a cell apart. The minima and saddles are r²SCAN+rVV10's.", "the path's start": "Ge2 9.29 0.10 18.02; Ge3 5.77 1.99 18.71; Ge4 12.59 2.01 18.02; Ge6 9.29 3.92 18.04; Ge13 13.76 -0.14 17.50; Ge14 6.85 0.14 17.48; Ge15 3.62 2.01 17.50; Ge16 10.39 2.02 16.86; Ge17 6.84 3.87 17.50; Ge18 13.77 4.15 17.51; Ge110 10.39 2.00 19.46; Si112 5.14 0.99 22.19; Si113 6.10 3.12 22.09; H114 6.37 3.60 23.47; H115 5.19 4.10 21.44; H116 7.39 3.12 21.35; Si117 6.76 -0.66 21.82; H118 7.39 -0.52 20.48; H119 7.83 -0.51 22.85; H120 6.20 -2.03 21.94; H121 4.62 0.77 23.57; H122 3.99 0.84 21.26", "the saddle": "Ge2 9.30 0.13 18.04; Ge3 5.75 2.00 18.44; Ge4 12.56 2.01 18.24; Ge6 9.30 3.89 18.04; Ge13 13.72 -0.10 17.53; Ge14 6.88 0.07 17.43; Ge15 3.48 2.01 17.50; Ge16 10.45 2.01 16.92; Ge17 6.87 3.94 17.43; Ge18 13.73 4.11 17.52; Ge110 10.17 2.02 19.69; Si112 6.66 0.15 21.79; Si113 7.26 2.05 20.56; H114 8.89 2.02 21.13; H115 6.93 3.41 21.06; H116 8.02 1.98 19.25; Si117 8.09 -1.65 21.35; H118 7.94 -2.13 19.95; H119 9.50 -1.25 21.58; H120 7.75 -2.77 22.26; H121 6.83 0.52 23.22; H122 5.24 -0.22 21.56", "the path's end": "Ge2 9.39 0.21 18.11; Ge3 5.78 1.99 18.24; Ge4 12.46 2.00 18.11; Ge6 9.38 3.81 18.11; Ge13 13.72 -0.11 17.55; Ge14 6.97 0.02 17.46; Ge15 3.47 2.00 17.47; Ge16 10.39 2.01 16.77; Ge17 6.96 3.98 17.46; Ge18 13.72 4.11 17.54; Ge110 10.39 2.01 19.66; Si112 6.03 0.14 21.86; Si113 5.90 2.13 20.62; H114 10.36 2.00 21.22; H115 4.70 2.88 21.09; H116 7.10 2.95 20.94; Si117 7.84 -1.31 21.47; H118 7.89 -1.80 20.07; H119 9.11 -0.62 21.79; H120 7.69 -2.48 22.37; H121 6.14 0.56 23.29; H122 4.75 -0.61 21.72"}, "run_times": ["relaxations with the learned potential PET-MAD and D3(BJ) (111 atoms): 57 s on 8 vCPUs (AMD EPYC).", "search for the step's paths with the learned potential PET-MAD and D3(BJ) (122 atoms): 2,503 s on 16 vCPUs (AMD EPYC).", "r²SCAN+rVV10 relaxation in our DFT code, with the learned potential PET-MAD choosing the steps, 7 runs (111 to 122 atoms): 125 to 902 s each on 16 vCPUs (AMD EPYC, Intel Xeon).", "r²SCAN+rVV10 single point in our DFT code, with a search for lower electronic states, 11 runs (111 to 122 atoms): 409 to 1,514 s each on 16 vCPUs (AMD EPYC, Intel Xeon, Intel Xeon 6975P-C).", "r²SCAN+rVV10 relaxation of a molecule in our DFT code, with the learned potential PET-MAD choosing the steps (11 atoms): 22 s on 8 vCPUs (AMD EPYC).", "r²SCAN+rVV10 single point of a molecule in our DFT code, with a search for lower electronic states (11 atoms): 31 s on 8 vCPUs (AMD EPYC).", "r²SCAN+rVV10 search for saddles and their ends in our DFT code, with the learned potential PET-MAD choosing the steps (122 atoms): 17,258 s on 16 vCPUs (Intel Xeon).", "rev-vdW-DF2 single point of a molecule in our DFT code, with a search for lower electronic states (11 atoms): 13 s on 8 vCPUs (AMD EPYC).", "RPBE single point of a molecule in our DFT code, with a search for lower electronic states (11 atoms): 8 s on 8 vCPUs (AMD EPYC).", "HSE06-D3(BJ) single point of a molecule in our DFT code, with a search for lower electronic states (11 atoms): 28 s on 8 vCPUs (AMD EPYC).", "rev-vdW-DF2 single point in our DFT code, with a search for lower electronic states (111 atoms): 736 s on 16 vCPUs (Intel Xeon).", "RPBE single point in our DFT code, with a search for lower electronic states (111 atoms): 1,176 s on 16 vCPUs (Intel Xeon).", "HSE06-D3(BJ) single point in our DFT code, with a search for lower electronic states (111 atoms): 895 s on 32 vCPUs (Intel Xeon).", "rev-vdW-DF2 single points on 3 structures in our DFT code, with a search for lower electronic states (122 atoms): 1,729 s on 16 vCPUs (Intel Xeon 6975P-C).", "RPBE single points on 3 structures in our DFT code, with a search for lower electronic states (122 atoms): 1,742 s on 16 vCPUs (Intel Xeon 6975P-C).", "HSE06-D3(BJ) single points on 3 structures in our DFT code, with a search for lower electronic states (122 atoms): 123 s on one H100.", "r²SCAN+rVV10 force constants by finite differences in our DFT code, 4 runs (111 to 122 atoms): 2,584 to 3,894 s each on 16 vCPUs (AMD EPYC).", "r²SCAN+rVV10 force constants by finite differences in our DFT code (11 atoms): 276 s on 8 vCPUs (Intel Xeon).", "search for the lowest product with the learned potential PET-MAD and D3(BJ) (122 atoms): 625 s on 16 vCPUs (AMD EPYC)."]}